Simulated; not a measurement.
{"formula": "Sr2PtZn4Ge3", "space_group": "P-4m2", "property": "plasma frequency and Fermi velocity", "method": {"name": "r²SCAN", "program": "The DFT code and BoltzTraP2 26.3.1", "known_error": "In our tests on 28 metals, its plasma frequencies missed the measured ones by 13% in the median and were mostly too high, most of all in the magnets Fe and FeSn, at 1.7 and 2.6 times the measured."}, "notes": ["BoltzTraP2 interpolated the bands from 1650 irreducible k-points. The sums over the Fermi surface are at 300 K, without spin–orbit coupling. The plasma frequency is Drude's, unscreened. All electrons are taken to have one mean free path λ, which isn't calculated. Correlations that make electrons heavier are left out."], "values": {"plasma_frequency_eV": 3.91, "rms_fermi_velocity_1e5_m_per_s": 5.49, "resistivity_times_mean_free_path_1e-16_ohm_m2": 21.5, "lowest_plasma_frequency_eV": 2.62, "highest_plasma_frequency_eV": 4.42, "resistivity_times_mean_free_path_along_best_axis_1e-16_ohm_m2": 17.8, "resistivity_times_mean_free_path_along_worst_axis_1e-16_ohm_m2": 37.1}, "structure": {"cell": {"a": 4.341, "c": 10.555}, "sites": [["Sr", "2g", 0, 0.5, 0.2442], ["Pt", "1a", 0, 0, 0], ["Zn", "1c", 0.5, 0.5, 0.5], ["Zn", "1d", 0, 0, 0.5], ["Zn", "2g", 0, 0.5, 0.8727], ["Ge", "1b", 0.5, 0.5, 0], ["Ge", "2g", 0, 0.5, 0.6354]], "relaxed_in": "r²SCAN", "starting_structure": "a calculated one from the Alexandria database"}, "ground_state": {"method": "r²SCAN", "program": "dft", "energy_above_hull_meV_per_atom": 61, "magnetic_order": "none"}, "notes_on_the_results": {"notes": ["The plasma frequency is 4.42 eV in the ab plane and 2.62 along c, with a root mean square of 3.91. On their own k-mesh, these sums have 0.39 states per eV and atom at the Fermi level.", "The resistivity times λ is 17.8 × 10⁻¹⁶ Ω m² in the ab plane and 37.1 along c, with a harmonic mean of 21.5."]}, "run_times": {"this_property": ["r²SCAN single point with band energies (10 atoms, 256 k-points, bands at 50 k-points): 28 s on 4 vCPUs (AMD EPYC).", "r²SCAN single point with band energies, 8 runs (10 atoms, 256 k-points): from 15 s (bands at 252 k-points) to 55 s (bands at 1,650 k-points) on 16 vCPUs (AMD EPYC), summing to 4.0 min.", "BoltzTraP2, band interpolation and Boltzmann transport, 5 runs (10 atoms, 5 bands): from 7 s (50 irreducible k-points) to 26 s (1,650 irreducible k-points) on 4 vCPUs (AMD EPYC), summing to 59 s.", "Together these used 70 vCPU-minutes."]}}